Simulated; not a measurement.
{"formula": "LiVO2", "space_group": "R-3m", "property": "formation and cohesive energy", "units": {"formation energy": "eV per atom", "cohesive energy": "eV per atom"}, "notes": ["These energies are for 0 K, without zero-point motion, and without spin–orbit coupling unless their method names it.", "The starting structure is a calculated one from the Materials Project, with 4 atoms in the primitive cell.", "The ground states with a U are in r²SCAN+U (U = 1 eV on V) and PBE+U (U = 2.4 eV on V).", "Each ground state has the lowest of a few collinear magnetic orders, which needn't be the real crystal's.", "A method without structure_from relaxed the crystal itself. Its time sums all of its runs on this crystal, with any search of magnetic orders. A method with structure_from starts from that ground state, whose runs its time leaves out, and so does one with relaxed_again_from, which then relaxes the crystal by its own method. Runs on elements and free atoms, which many crystals share, are mostly left out too. Machines differ, so like runs' times can differ severalfold. K-points are counted before symmetry."], "notes_on_several_methods": [{"methods": ["BLYP", "PBE", "PBEsol", "revPBE", "RPBE", "BEEF-vdW", "optB86b-vdW", "optB88-vdW", "PBE+D3", "rev-vdW-DF2", "revPBE+D3", "rVV10", "vdW-DF-cx", "vdW-DF2", "vdW-DF3-opt2"], "note": "The ground state's runs didn't search the filling of the open d or f shell, so a state of lower energy, perhaps with a gap, may have been missed."}], "calculated": {"the local density approximation": [{"method": "LDA", "program": "our DFT code", "notes": ["Its PAW files were made for PBE, and in tests two programs' LDA formation energies typically differed by 0.01 eV per atom, and by 0.02 in oxides."], "values": {"formation energy": -2.571}, "magnetic_order": "none", "vCPU_hours": 0.17, "longest_run": "Our DFT code, LDA relaxation (4 atoms, 6,912 k-points, 5 steps): 21 s on 16 vCPUs (Intel Xeon)"}], "GGAs": [{"method": "BLYP", "program": "our DFT code", "values": {"formation energy": -2.379}, "magnetic_order": "antiferromagnetic, undecided", "vCPU_hours": 1.1, "longest_run": "Our DFT code, BLYP single point with band energies (16 atoms, 1,728 k-points, bands at 32 k-points, spin-polarised): 35 s on 16 vCPUs (Intel Xeon)"}, {"method": "PBE", "program": "our DFT code", "values": {"formation energy": -2.243}, "magnetic_order": "antiferromagnetic", "vCPU_hours": 1.1, "longest_run": "Our DFT code, PBE single point with band energies (16 atoms, 1,728 k-points, bands at 29 k-points, spin-polarised): 72 s on 16 vCPUs (Intel Xeon)"}, {"method": "PBEsol", "program": "our DFT code", "values": {"formation energy": -2.313}, "magnetic_order": "antiferromagnetic", "vCPU_hours": 1.0, "longest_run": "Our DFT code, PBEsol single point with band energies (16 atoms, 1,728 k-points, bands at 477 k-points, spin-polarised): 67 s on 16 vCPUs (Intel Xeon)"}, {"method": "revPBE", "program": "our DFT code", "values": {"formation energy": -2.109}, "magnetic_order": "antiferromagnetic, undecided", "vCPU_hours": 1.6, "longest_run": "Our DFT code, revPBE single point with band energies (16 atoms, 1,728 k-points, bands at 449 k-points, spin-polarised): 2.2 min on 16 vCPUs (Intel Xeon)"}, {"method": "RPBE", "program": "our DFT code", "values": {"formation energy": -2.098}, "magnetic_order": "antiferromagnetic, undecided", "vCPU_hours": 1.1, "longest_run": "Our DFT code, RPBE single point with band energies (16 atoms, 1,728 k-points, bands at 449 k-points, spin-polarised): 64 s on 16 vCPUs (Intel Xeon)"}], "GGAs with dispersion forces": [{"method": "BEEF-vdW", "program": "VASP 6.6.1", "values": {"formation energy": -2.275}, "magnetic_order": "antiferromagnetic, undecided"}, {"method": "optB86b-vdW", "program": "VASP 6.6.1", "values": {"formation energy": -2.423}, "magnetic_order": "antiferromagnetic"}, {"method": "optB88-vdW", "program": "VASP 6.6.1", "values": {"formation energy": -2.509}, "magnetic_order": "antiferromagnetic"}, {"method": "PBE+D3", "program": "our DFT code", "values": {"formation energy": -2.315}, "magnetic_order": "antiferromagnetic", "vCPU_hours": 0.91, "longest_run": "Our DFT code, PBE+D3 single point with band energies (16 atoms, 675 k-points, bands at 473 k-points, spin-polarised): 25 s on 16 vCPUs (Intel Xeon)"}, {"method": "rev-vdW-DF2", "program": "VASP 6.6.1", "values": {"formation energy": -2.41}, "magnetic_order": "antiferromagnetic"}, {"method": "revPBE+D3", "program": "our DFT code", "values": {"formation energy": -2.254}, "magnetic_order": "antiferromagnetic", "vCPU_hours": 1.2, "longest_run": "Our DFT code, revPBE+D3 relaxation (4 atoms, 6,912 k-points, spin-polarised, 6 steps): 33 s on 16 vCPUs (Intel Xeon)"}, {"method": "rVV10", "program": "VASP 6.6.1", "values": {"formation energy": -2.424}, "magnetic_order": "antiferromagnetic"}, {"method": "vdW-DF-cx", "program": "VASP 6.6.1", "values": {"formation energy": -2.363}, "magnetic_order": "antiferromagnetic"}, {"method": "vdW-DF2", "program": "VASP 6.6.1", "values": {"formation energy": -2.55}, "magnetic_order": "antiferromagnetic, undecided"}, {"method": "vdW-DF3-opt2", "program": "VASP 6.6.1", "values": {"formation energy": -2.441}, "magnetic_order": "antiferromagnetic"}], "meta-GGAs": [{"method": "LAK", "program": "VASP 6.6.1", "values": {"formation energy": -2.58}, "magnetic_order": "antiferromagnetic, undecided", "notes_on_the_results": {"notes": ["Its formation energy is from bcc Li (space group Im-3m), bcc V (space group Im-3m, antiferromagnetic in LAK, unlike the real metal) and O₂ molecules."]}}, {"method": "MS2", "program": "VASP 6.6.1", "values": {"formation energy": -2.479}, "magnetic_order": "antiferromagnetic, undecided"}, {"method": "r²SCAN", "program": "our DFT code", "values": {"formation energy": -2.551, "cohesive energy": 5.53}, "magnetic_order": "antiferromagnetic, undecided", "vCPU_hours": 0.52, "longest_run": "Our DFT code, r²SCAN single point (16 atoms, 400 k-points, spin-polarised, light settings): 27 s on 16 vCPUs (Intel Xeon)"}, {"method": "r²SCAN", "program": "VASP 6.6.1", "values": {"formation energy": -2.567, "cohesive energy": 5.53}, "magnetic_order": "antiferromagnetic, undecided"}, {"method": "r²SCAN+D3", "program": "our DFT code", "values": {"formation energy": -2.587}, "magnetic_order": "antiferromagnetic, undecided", "vCPU_hours": 0.61, "longest_run": "Our DFT code, r²SCAN+D3 single point (16 atoms, 400 k-points, spin-polarised, light settings): 25 s on 16 vCPUs (Intel Xeon)"}, {"method": "r²SCAN+D4", "program": "our DFT code", "values": {"formation energy": -2.592}, "magnetic_order": "antiferromagnetic, undecided", "vCPU_hours": 0.6, "longest_run": "Our DFT code, r²SCAN+D4 single point (8 atoms, 560 k-points, spin-polarised): 34 s on 16 vCPUs (Intel Xeon)"}, {"method": "r²SCAN+rVV10", "program": "our DFT code", "values": {"formation energy": -2.592, "cohesive energy": 5.66}, "magnetic_order": "antiferromagnetic, undecided", "vCPU_hours": 0.8, "longest_run": "Our DFT code, r²SCAN+rVV10 relaxation (8 atoms, 560 k-points, spin-polarised, 10 steps): 28 s on 16 vCPUs (Intel Xeon)"}, {"method": "SCAN", "program": "VASP 6.6.1", "values": {"formation energy": -2.599}, "magnetic_order": "antiferromagnetic, undecided", "notes_on_the_results": {"notes": ["Its formation energy is from bcc Li (space group Im-3m), bcc V (space group Im-3m, ferromagnetic in SCAN, unlike the real metal) and O₂ molecules."]}}], "functionals with a Hubbard U": [{"method": "PBE+U", "program": "our DFT code", "is_fitted_to_such_measurements": true, "notes": ["The reference energies of O₂, F₂, Cl₂ and each metal with a U, and most values of U, were fitted to measured formation enthalpies, which may have included this crystal's."], "values": {"formation energy": -2.439}, "magnetic_order": "antiferromagnetic, undecided", "vCPU_hours": 0.16, "longest_run": "Our DFT code, PBE+U relaxation (8 atoms, 120 k-points, spin-polarised, 7 steps): 8 s on 4 vCPUs (AMD EPYC)"}, {"method": "r²SCAN+U", "program": "our DFT code", "is_fitted_to_such_measurements": true, "notes": ["The reference energies of O₂, F₂, Cl₂ and each metal with a U, and most values of U, were fitted to measured formation enthalpies, which may have included this crystal's."], "values": {"formation energy": -2.481}, "magnetic_order": "antiferromagnetic, undecided", "vCPU_hours": 0.27, "longest_run": "Our DFT code, r²SCAN+U single point (16 atoms, 64 k-points, spin-polarised, light settings): 11 s on 4 vCPUs (AMD EPYC)", "notes_on_the_results": {"notes": ["Its relaxed structure has space group C2/m."]}}], "hybrid functionals": [{"method": "HSE06", "program": "our DFT code", "values": {"formation energy": -2.589}, "magnetic_order": "antiferromagnetic, undecided", "vCPU_hours": 2.3, "longest_run": "Our DFT code, HSE06 single point (8 atoms, 128 k-points, spin-polarised): 2.9 min on 16 vCPUs (Intel Xeon)", "notes_on_the_results": {"notes": ["Its formation energy is from bcc Li (space group Im-3m), bcc V (space group Im-3m, ferromagnetic in the lowest state that our search found in HSE06, unlike the real metal; the moments lower it by about 35 meV per atom) and O₂ molecules."]}}, {"method": "HSE06+D3", "program": "our DFT code", "values": {"formation energy": -2.635}, "magnetic_order": "antiferromagnetic, undecided", "vCPU_hours": 1.9, "longest_run": "Our DFT code, HSE06+D3 relaxation (8 atoms, 128 k-points, spin-polarised, 7 steps): 90 s on 16 vCPUs (Intel Xeon)", "notes_on_the_results": {"notes": ["Its formation energy is from bcc Li (space group Im-3m), bcc V (space group Im-3m, ferromagnetic in the lowest state that our search found in HSE06+D3, unlike the real metal; the moments lower it by about 35 meV per atom) and O₂ molecules."]}}, {"method": "HSEsol", "program": "our DFT code", "values": {"formation energy": -2.634}, "magnetic_order": "antiferromagnetic, undecided", "vCPU_hours": 6.1, "longest_run": "Our DFT code, HSEsol relaxation (8 atoms, 128 k-points, spin-polarised, 6 steps): 13 min on 16 vCPUs (Intel Xeon)", "notes_on_the_results": {"notes": ["Its formation energy is from bcc Li (space group Im-3m), bcc V (space group Im-3m, ferromagnetic in the lowest state that our search found in HSEsol, unlike the real metal) and O₂ molecules."]}}, {"method": "r²SCAN0", "program": "our DFT code", "values": {"formation energy": -2.852}, "magnetic_order": "antiferromagnetic, undecided", "vCPU_hours": 1.9, "longest_run": "Our DFT code, r²SCAN0 relaxation (4 atoms, 256 k-points, spin-polarised, 6 steps): 89 s on 16 vCPUs (Intel Xeon)", "notes_on_the_results": {"notes": ["Its formation energy is from bcc Li (space group Im-3m), bcc V (space group Im-3m, ferromagnetic in the lowest state that our search found in r²SCAN0, unlike the real metal) and O₂ molecules."]}}]}, "without_a_value": [{"methods": ["AM05 in VASP"], "why": "It ran, and gave no value of this that we count. Its report says: Elemental O couldn't be calculated in AM05, so there is no formation energy."}, {"methods": ["revTPSS in VASP"], "why": "Our set-up doesn't run it."}, {"methods": ["OFR2 in VASP"], "why": "Our set-up doesn't run it."}]}